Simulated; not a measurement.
{"formula": "Rh2MnGe", "space_group": "Fm-3m", "property": "surface energy and work function", "of": {"face": "(1 1 1)", "termination": "half a plane of Mn, with Rh at 0.87 Å beneath it as cut"}, "method": {"name": "r²SCAN on a slab", "program": "dft", "known_error": "In our r²SCAN tests on four faces of Fe and Ni, work functions were 0.25 to 1.0 eV too low, and Fe's mean surface energy matched measurement; other magnets' are untested."}, "notes": ["The slab was started in the crystal's magnetic order, and no other was tried at the face.", "The surface stress is rough: in our test on one face of a metal, it went from 0.8 to 1.9 N/m with the mesh and the thickness.", "The moments are sizes, for each element's outermost atoms, however deep those lie. Each is within a sphere whose radius is about 0.4 of its atom's shortest bond, so a change in that bond at the face changes the value by that alone.", "The cut leaves half of one plane on each side, and a face that ends in a whole plane can have very different values.", "The cut breaks 25.4 Rh–Mn (2.61 Å), 19.0 Mn–Ge (3.02 Å), 19.0 Rh–Rh (3.02 Å) and 12.7 Rh–Ge (2.61 Å) bonds per nm², for the two new faces together.", "The slab is bare and stoichiometric. A learned potential (PET-OMat) chose its cut and starting positions, from which r²SCAN relaxed it. A reconstruction may have been missed, and no other thickness was tried.", "The remaining notes are on the crystal's structure and ground state.", "r²SCAN can give a metal moments that are too large, or that the real one lacks, and can choose the wrong order."], "structure": {"cell": {"a": 6.036}, "sites": [["Rh", "8c", 0.25, 0.25, 0.25], ["Mn", "4a", 0, 0, 0], ["Ge", "4b", 0.5, 0.5, 0.5]], "relaxed_in": "r²SCAN", "starting_structure": "a calculated one from the Materials Project", "slab": {"atoms": 24, "thickness_A": 10.5, "surface_cell": {"a": 4.27, "b": 7.39, "gamma": 90.0}}}, "values": {"surface_energy_J_per_m2": 1.81, "work_function_eV": 3.91, "tensile_surface_stress_averaged_over_directions_N_per_m": 2.7, "outer_atoms_move_out_from_slab_middle_A": {"Mn": -0.07}, "moment_within_spheres_of_topmost_atoms_μB": {"Mn": 4.19, "Rh": 0.15}, "their_moment_within_spheres_in_the_crystal_μB": {"Mn": 3.87, "Rh": 0.55}}, "ground_state": {"method": "r²SCAN", "program": "dft", "energy_above_hull_meV_per_atom": 0, "magnetic_order": "ferromagnetic"}, "notes_on_the_results": {"notes": ["Another cut of this face gives 1.86 J/m², as the mean of its two sides."]}, "run_times": {"this_property": ["The learned potential PET-OMat, first guess at the structure, which DFT may not use (4 atoms): 9 s on 4 vCPUs (Intel Xeon).", "The learned potential PET-OMat, screening and relaxations of candidate slabs, 3 runs (at most 96 atoms): from 22 s (1 face) to 56 s (8 faces) on 16 vCPUs, summing to 1.8 min.", "r²SCAN relaxation in a fixed cell, 5 runs (spin-polarised, cell with vacuum): from 27 s (12 atoms, 81 k-points, 5 steps) to 75 s (32 atoms, 36 k-points, 4 steps) on 16 vCPUs (AMD EPYC), summing to 3.6 min.", "r²SCAN single point, 7 runs (spin-polarised): from 21 s (12 atoms, 169 k-points, cell with vacuum) to 84 s (8 atoms, 1,976 k-points) on 16 vCPUs (AMD EPYC), summing to 6.3 min.", "r²SCAN single point, 3 runs (4 atoms, spin-polarised): from 58 s (3,211 k-points) to 2.0 min (3,627 k-points) on 4 vCPUs, summing to 4.2 min.", "Together these used 3.4 vCPU-hours.", "These runs were for 5 cuts of its faces together."]}}